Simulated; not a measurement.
{"formula": "Lu5Sn3", "space_group": "P6_3/mcm", "property": "Bader charges", "method": {"name": "r²SCAN, with Bader's analysis of the density", "program": "our DFT code", "known_error": "In our tests on over 100 crystals, our DFT code's and VASP's mean charges of an element differed by 0.01 e in the median, and by about 0.3 e at most, in perchlorates, where our DFT code's match a calculation with all the electrons."}, "notes": ["Sites are numbered by element in the order of the structure's list, and are given only where an element's atoms differ by 0.05 e or more.", "A Bader charge is not an oxidation state: in a salt it's usually smaller, and in an alloy it also counts how the atoms share the space.", "Our own script averages the atoms' charges, and gives any maximum of the density on a bond between two like atoms of a non-metal or metalloid to those atoms.", "Electrons between the atoms, as in an electride, count as an atom's unless the density has a maximum there.", "The values leave out spin–orbit coupling."], "values": {"mean_charges_e": {"Lu": 1.27, "Sn": -2.12}, "charges_of_unlike_sites_e": {"Lu1": 1.36, "Lu2": 1.22}, "mean_basin_volumes_Å3": {"Lu": 19.2, "Sn": 37.7}}, "structure": {"cell": {"a": 8.717, "c": 6.356}, "sites": [["Lu", "4d", "1/3", "2/3", 0], ["Lu", "6g", 0.2374, 0, 0.25], ["Sn", "6g", 0.6054, 0, 0.25]], "relaxed_in": "r²SCAN", "starting_structure": "a calculated one from the Materials Project"}, "ground_state": {"method": "r²SCAN", "program": "our DFT code", "energy_above_hull_meV_per_atom": 0, "magnetic_order": "none"}, "run_times": {"this_property": ["Our DFT code, r²SCAN single point with Bader charges (16 atoms, 288 k-points): 98 s on 4 vCPUs (AMD EPYC)."]}}